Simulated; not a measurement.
{"formula": "CaYCuS3", "space_group": "Pnma", "property": "band gap", "method": {"name": "HSE06, without phonons or spin–orbit coupling, but for the values that name the coupling", "program": "dft", "known_error": "In our tests on 80 compounds of Cu or Ag, HSE06 missed the measured gap by 0.35 eV on average, and was usually too narrow."}, "caution": "The crystal's structure or ground state is in some doubt; see the notes after the results.", "values": {"band_gap_eV": 1.94, "gap_type": "direct", "valence_top_at": "Γ", "conduction_bottom_at": "Γ", "least_direct_gap_eV": 1.94, "band_gap_with_spin_orbit_eV": 1.93}, "structure": {"cell": {"a": 12.805, "b": 3.83, "c": 10.418}, "sites": [["Ca", "4c", 0.2205, 0.25, 0.0436], ["Y", "4c", 0.0107, 0.25, 0.3275], ["Cu", "4c", 0.4961, 0.25, 0.5848], ["S", "4c", 0.1144, 0.25, 0.5605], ["S", "4c", 0.3613, 0.25, 0.7342], ["S", "4c", 0.3941, 0.25, 0.3908]], "relaxed_in": "r²SCAN", "starting_structure": "a calculated one from the Open Quantum Materials Database"}, "ground_state": {"method": "r²SCAN", "program": "dft", "energy_above_hull_meV_per_atom": 20, "band_gap_eV": 1.23, "magnetic_order": "none"}, "notes_on_the_results": {"notes": ["The gap with spin–orbit coupling is HSE06's, less the 0.01 eV that the coupling takes from the gap in r²SCAN on this structure.", "The remaining notes are on the crystal's structure and ground state.", "The crystal lies 20 meV per atom above another structure of this formula, one from OQMD in space group Pnma too but with its atoms arranged differently."]}, "run_times": {"this_property": ["HSE06 single point with band energies (24 atoms, 63 k-points, bands at 3 k-points): 42 s on 32 vCPUs (AMD EPYC).", "r²SCAN+SOC single point with band energies (24 atoms, 20 k-points, with a search for the band edges over many further k-points): 25 s on 16 vCPUs (AMD EPYC).", "Together these used 29 vCPU-minutes.", "Of these, the runs added for a study of the band edges with spin–orbit coupling (methods run: r²SCAN+SOC) used 6.7 vCPU-minutes.", "A calculation may also rest on runs that weren't added for it."]}}